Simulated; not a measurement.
{"formula": "AgGaCr4S8", "space_group": "F-43m", "property": "orbital make-up of the electronic states", "method": {"name": "r²SCAN, with Löwdin's projections of the states", "program": "our DFT code", "known_error": "In our tests on 61 crystals, our DFT code and VASP agreed within 0.05 eV on a centre and 1 point on a share nine times in ten, but another choice of orbitals often changes a share by 10 to 60% of itself, and typically moves a centre by 0.1 eV, or by 0.3 for an early metal's d and 0.7 for a metal's p."}, "notes": ["Our DFT code projects the states on free atoms' orbitals, made orthogonal by Löwdin's method, and our own script averages over energy, so counts and shares are approximate.", "A shell's centre is the mean energy of the middle 80% of its filled states, over all its element's atoms, and its marks are the means around their 10% and 90% points. Its count includes its share of the bonds, so a formally empty shell has one too.", "Energies are from the valence-band top, and states are counted down to −12 eV, or −17 for Ga 4s, Ga 4p, Cr 3d and S 3p. A shell may have gaps between its marks, so its centre is a mean and needn't be a level. Weight in a distant band can pull a mark far out, and the centre too.", "The shares of the highest filled and the lowest empty state are means over any states that are degenerate with them. Those within 0.3 eV can differ, since a flatter band nearby can outweigh that state.", "The rest of the states lies in shells that aren't named, such as most elements' outer s, or in no orbital, as between the atoms. Most metals' empty p shells aren't projected on, so their neighbours' counts and shares take in part of that weight.", "The remaining notes are on the crystal's structure and ground state.", "r²SCAN can choose the wrong magnetic order, or give one to a crystal that really has none."], "caution": "The crystal's structure or ground state is in some doubt; see the notes after the results.", "values": {"filled_shells": {"Ag 4d": {"electrons_per_atom": 9.7, "centre_eV": -3.32, "lower_mark_eV": -4.8, "upper_mark_eV": -1.2}, "Ga 4s": {"electrons_per_atom": 1.0, "centre_eV": -8.04, "lower_mark_eV": -13.6, "upper_mark_eV": -4.1}, "Ga 4p": {"electrons_per_atom": 1.6, "centre_eV": null, "lower_mark_eV": null, "upper_mark_eV": -2.1}, "Cr 3d": {"electrons_per_atom": 4.7, "centre_eV": -2.06, "lower_mark_eV": -5.3, "upper_mark_eV": -0.6}, "S 3p": {"electrons_per_atom": 4.7, "centre_eV": -3.09, "lower_mark_eV": -5.3, "upper_mark_eV": -0.9}}, "shares_within_0.3_eV_of_the_valence_band_top_percent": {"S 3p": 59, "Cr 3d": 25, "Ag 4d": 11, "the rest": 4}, "shares_within_0.3_eV_of_the_conduction_band_bottom_percent": {"Cr 3d": 50, "Ga 4s": 19, "S 3p": 17, "Ga 4p": 1, "the rest": 13}, "shares_of_the_highest_filled_state_percent": {"S 3p": 62, "Cr 3d": 23, "Ag 4d": 11, "the rest": 4}, "shares_of_the_lowest_empty_state_percent": {"Cr 3d": 48, "Ga 4s": 23, "S 3p": 16, "the rest": 14}}, "structure": {"cell": {"a": 10.099}, "sites": [["Ag", "4a", 0, 0, 0], ["Ga", "4c", 0.25, 0.25, 0.25], ["Cr", "16e", 0.6283, 0.6283, 0.6283], ["S", "16e", 0.3829, 0.3829, 0.3829], ["S", "16e", 0.8608, 0.8608, 0.8608]], "relaxed_in": "r²SCAN", "starting_structure": "a calculated one, made by putting other elements into a structure from the Materials Project or the Crystallography Open Database and relaxing it with the learned potential PET-OMat"}, "ground_state": {"method": "r²SCAN", "program": "our DFT code", "energy_above_hull_meV_per_atom": 0, "magnetic_order": "antiferromagnetic"}, "notes_on_the_results": {"notes": ["Part of Ga 4p lies far down, among the s bands, which pull its lower mark down to −13.1 eV, and can pull its centre too, which comes out at −6.72 eV, so neither is given as a value.", "The remaining notes are on the crystal's structure and ground state.", "In its magnetic order, a distortion strains the crystal by up to 0.2%, which is averaged out in the structure that is given.", "Without a U, the gap in r²SCAN of a compound with moments on an open d shell can be several times too narrow."]}, "run_times": {"this_property": ["Our DFT code, r²SCAN single point with density of states (28 atoms, 48 k-points, 384-point k-mesh for the density of states, spin-polarised): 3.0 min on 16 vCPUs (AMD EPYC)."]}}